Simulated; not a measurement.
{"formula": "Ce2AgO2S2", "space_group": "P-3m1", "property": "plasma frequency and Fermi velocity", "method": {"name": "r²SCAN", "program": "The DFT code and BoltzTraP2 26.3.1", "known_error": "In our tests on 28 metals, its plasma frequencies missed the measured ones by 13% in the median and were mostly too high, most of all in the magnets Fe and FeSn, at 1.7 and 2.6 times the measured."}, "notes": ["BoltzTraP2 interpolated the bands from 449 irreducible k-points. The sums over the Fermi surface are at 300 K, without spin–orbit coupling. The plasma frequency is Drude's, unscreened. All electrons are taken to have one mean free path λ, which isn't calculated. Correlations that make electrons heavier are left out.", "These are the figures of the magnetic order that is given, and can change much with that order.", "Where Ce's 4f states lie at the Fermi level, their correlation can make the real velocity and plasma frequency far lower.", "The remaining notes are on the crystal's structure and ground state.", "r²SCAN leaves the 4f electron of trivalent Ce at the Fermi level, which can make an insulator a metal. A partly filled 4f shell has several states in r²SCAN, and a calculation can end in one that is up to 0.1 eV per atom above the lowest.", "r²SCAN can give a metal moments that are too large, or that the real one lacks, and can choose the wrong order."], "caution": "Some of these results are doubtful; see the notes after them.", "values": {"plasma_frequency_eV": 0.34, "rms_fermi_velocity_1e5_m_per_s": 0.38, "resistivity_times_mean_free_path_1e-16_ohm_m2": 174, "lowest_plasma_frequency_eV": 0.06, "highest_plasma_frequency_eV": 0.41, "resistivity_times_mean_free_path_along_best_axis_1e-16_ohm_m2": 118, "resistivity_times_mean_free_path_along_worst_axis_1e-16_ohm_m2": null, "spin_polarisation_of_current_percent": 100}, "structure": {"cell": {"a": 3.987, "c": 10.946}, "sites": [["Ag", "1a", 0, 0, 0], ["Ce", "2d", "1/3", "2/3", 0.362], ["O", "2d", "1/3", "2/3", 0.5742], ["S", "2c", 0, 0, 0.2135]], "relaxed_in": "r²SCAN", "starting_structure": "a calculated one from the Alexandria database"}, "ground_state": {"method": "r²SCAN", "program": "dft", "energy_above_hull_meV_per_atom": 78, "magnetic_order": "ferromagnetic", "kind_of_order_is_decided_in_this_method": false}, "notes_on_the_results": {"notes": ["The plasma frequency is 0.41 eV in the ab plane and 0.06 along c, with a root mean square of 0.34.", "The resistivity times λ is 118 × 10⁻¹⁶ Ω m² in the ab plane and 3900 along c, with a harmonic mean of 174. A product of over 999 isn't given as a value, since it is only rough, and the k-mesh's noise can make it far too low.", "The mean plasma frequency is 0.34 eV for the majority spin and 0.00 eV for the minority spin, which add in squares. In these sums the two spins have 0.65 and 0.00 states per eV and atom. With one relaxation time, the current's spin polarisation is 100%, in favour of the majority spin.", "A plasma frequency under 0.2 eV may be mostly the k-mesh's noise.", "The remaining notes are on the crystal's structure and ground state.", "The magnetic order is undecided, since the lowest states are too close to rank with confidence."]}, "run_times": {"this_property": ["r²SCAN single point with band energies, 5 runs (7 atoms, 1,152 k-points, spin-polarised): from 18 s (bands at 69 k-points) to 50 s (bands at 320 k-points) on 16 vCPUs (Intel Xeon), summing to 3.1 min.", "BoltzTraP2, band interpolation and Boltzmann transport, 3 runs (7 atoms, 3 bands): from 2 s (69 irreducible k-points) to 3 s (449 irreducible k-points) on 4 vCPUs (Intel Xeon), summing to 8 s.", "Together these used 50 vCPU-minutes."]}}